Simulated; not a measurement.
{"formula": "Ba3Er2O5Cl2", "space_group": "I4/mmm", "property": "dielectric response", "method": {"name": "r²SCAN perturbation theory, at 0 K", "program": "our DFT code", "known_error": "In our tests against measurements, in r²SCAN, electronic permittivities of main-group and closed-shell compounds were typically 4% too high (65 crystals); in oxides with 4f in the core, three electronic ones were within 7%."}, "notes": ["The indices and the reflectance, at normal incidence, hold well below the gap and above the vibrations, and the polarisability is by Clausius and Mossotti's relation. A single permittivity is a mean over directions, and the single index and the reflectance follow from the mean electronic permittivity. The principal indices are listed lowest first, and the birefringence is their spread.", "Tensors have x along a and y in the plane of a and b, and a Born tensor is that of the atom at its site's listed position, with a row for each direction of the field. An element's sites are numbered in the structure's order.", "The listed frequencies are harmonic, at Γ and transverse, with each degenerate set given once, and a negative one is imaginary. Stability away from Γ wasn't calculated.", "The remaining notes are on the crystal's structure and ground state.", "Er is calculated as trivalent, with its 4f electrons held in the core, so their moment and levels are left out. Its PAW file is pslibrary's, regenerated with an added f projector that was set by agreement with VASP.", "The gap in r²SCAN is usually too narrow, but the 4f levels that are left out, above all Pr's and Tb's, can really lie inside a wide gap, and make the real one narrower still."], "caution": "Some of these results are doubtful; see the notes after them.", "values": {"static_permittivity": null, "electronic_permittivity": 3.63, "ionic_permittivity": null, "refractive_index": 1.9, "principal_refractive_indices": [1.892, 1.91, 1.91], "birefringence": 0.018, "reflectance_below_the_gap": 0.097, "electronic_polarisability_Å3_per_formula_unit": 26.6, "static_permittivity_tensor": null, "electronic_permittivity_tensor": [[3.65, 0, 0], [0, 3.65, 0], [0, 0, 3.58]], "born_charges_e": [{"site": "Ba1", "mean": 2.62, "tensor": [[2.68, 0, 0], [0, 2.68, 0], [0, 0, 2.49]]}, {"site": "Ba2", "mean": 2.62, "tensor": [[2.64, 0, 0], [0, 2.64, 0], [0, 0, 2.58]]}, {"site": "Er", "mean": 3.64, "tensor": [[3.88, 0, 0], [0, 3.88, 0], [0, 0, 3.16]]}, {"site": "O1", "mean": -2.35, "tensor": [[-1.81, 0, 0], [0, -1.81, 0], [0, 0, -3.41]]}, {"site": "O2", "mean": -2.52, "tensor": [[-3.42, 0, 0], [0, -2.32, 0], [0, 0, -1.82]]}, {"site": "Cl", "mean": -1.35, "tensor": [[-1.21, 0, 0], [0, -1.21, 0], [0, 0, -1.63]]}], "infrared_active_frequencies_cm-1": [-23, 77, 103, 118, 136, 165, 170, 223, 310, 467, 702], "permittivity_that_each_adds": null, "other_optical_frequencies_cm-1": [47, 97, 116, 148, 167, 185, 187, 198, 224, 388, 466], "highest_polar_longitudinal_frequency_cm-1": 736}, "structure": {"cell": {"a": 4.386, "c": 24.819}, "sites": [["Ba", "2a", 0, 0, 0], ["Ba", "4e", 0, 0, 0.1612], ["Er", "4e", 0, 0, 0.4154], ["O", "2b", 0, 0, 0.5], ["O", "8g", 0, 0.5, 0.0956], ["Cl", "4e", 0, 0, 0.2954]], "relaxed_in": "r²SCAN", "starting_structure": "a calculated one from the Open Quantum Materials Database"}, "ground_state": {"method": "r²SCAN", "program": "our DFT code", "energy_above_hull_meV_per_atom": 0, "magnetic_order_without_4f_moments": "none"}, "notes_on_the_results": {"notes": ["The static permittivity is too unsure to count as a result. A vibration at Γ is imaginary, at 23i cm⁻¹, so in r²SCAN the crystal would distort, unless zero-point motion or heat holds it. The ions' response holds only at a minimum. Moving the atoms along the vibration at 23i cm⁻¹ would lower the space group to Imm2 or Fmm2, or further, depending on how its components are combined. From the electrons and the real vibrations alone, the static permittivity would be 13.2 in the plane of a and b and 16.1 along c, with a mean of 14.1. That leaves out a polar vibration that came out imaginary or at zero, so a real crystal's value may be far higher for a field along that vibration's dipole.", "The lowest optical vibration's kinetic energy is 83% Ba and 14% O, and the highest one's 96% O.", "By site, the lowest vibration's kinetic energy is 77% Ba1 and 11% O1.", "The structure's symmetry forbids piezoelectricity."]}, "run_times": {"this_property": ["Our DFT code, r²SCAN DFPT Γ-point phonons, permittivity and Born charges with their ground state (12 atoms, 49 k-points, 128-point k-mesh for the field's response in a reduced basis, 576-point k-mesh for the sum of the electric susceptibility): 4.4 min on 16 vCPUs (AMD EPYC)."]}}